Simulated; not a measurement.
{"formula": "K3CeF7", "space_group": "Cm", "property": "refractive index and optical absorption", "method": {"name": "r²SCAN by independent particles, moved to HSE06's gap, without excitons, local fields, phonons or spin–orbit coupling", "program": "dft", "known_error": "In our tests on 54 crystals with direct gaps over 1.2 eV, it missed the refractive index measured below the gap by 3% on average, while Abbe numbers were about a quarter too high, and absorption near the edge was often only half the measured."}, "notes": ["r²SCAN misplaces the f levels of Ce, so the transitions from or to them are unreliable.", "The onsets share the error of HSE06's gap. In our three tests on gaps that end in an empty f level, HSE06 without spin–orbit coupling lay 0 to 1.1 eV above the measured optical gap.", "Coordinates of k are in the reciprocal axes of the conventional cell.", "The remaining notes are on the crystal's structure and ground state.", "The gap of a halide in r²SCAN is typically 25 to 35% too narrow, by our tests."], "caution": "Some of these results are doubtful; see the notes after them.", "structure": {"cell": {"a": 8.677, "b": 8.267, "c": 7.091, "beta": 124.81}, "sites": [["K", "2a", 0, 0, 0], ["K", "4b", 0.0046, 0.2666, 0.522], ["Ce", "2a", 0.4556, 0, 0.9858], ["F", "2a", 0.1398, 0, 0.7567], ["F", "2a", 0.363, 0, 0.2222], ["F", "2a", 0.644, 0, 0.8668], ["F", "4b", 0.1343, 0.3105, 0.2391], ["F", "4b", 0.3699, 0.2223, 0.7725]], "relaxed_in": "r²SCAN", "starting_structure": "a calculated one from the Alexandria database"}, "values": {"refractive_index_at_long_wavelengths": 1.45, "electronic_permittivity": 2.12, "refractive_index_at_589_nm": 1.47, "refractive_index_at_589_nm_by_polarisation": {"at 15° from a": 1.46, "at 20° from c": 1.47, "along b": 1.48}, "birefringence_at_long_wavelengths": 0.011, "birefringence_at_589_nm": 0.012, "abbe_number": 41, "onset_of_direct_absorption_at_1_per_μm_eV": 5.19, "onset_above_band_gap_eV": 0.02, "onset_of_direct_absorption_at_10_per_μm_eV": 5.34, "direct_absorption_at_589_nm_per_μm": 0, "efficiency_of_an_ideal_solar_cell_0.5_μm_thick_by_direct_absorption_percent": 0.0}, "ground_state": {"method": "r²SCAN", "program": "dft", "energy_above_hull_meV_per_atom": 5, "magnetic_order": "none"}, "notes_on_the_results": {"notes": ["Every transition is moved up by 1.84 eV, which makes the least direct gap 5.17 eV, as in HSE06. That is also its band gap.", "The transition across r²SCAN's least direct gap, at the zone-boundary point k = (0, 0, 0.5), is forbidden or nearly so: its Kane energy 2|p|²/m is under 0.01 eV. No transition at that point up to 3.0 eV higher has a mean Kane energy of 1 eV.", "Some polarisation reaches 1 per μm at 5.17 eV, and at 5.27 eV all of them do, a spread of 0.10 eV. The first polarisation lies along b and the last at 5° from a, 90° apart.", "Up to 12 eV, the mean ε₂, smoothed by 0.1 eV, has peaks of 1.9 at 5.7 eV, 0.92 at 6.9 eV and 1.1 at 7.5 eV.", "Spin–orbit coupling, which is left out, narrows the least direct gap by 0.12 eV, and may move the onsets by as much."]}, "run_times": {"this_property": ["HSE06 single point with band energies (11 atoms, 32 k-points, bands at 3 k-points): 33 s on 16 vCPUs (AMD EPYC).", "r²SCAN single point with independent-particle optics (11 atoms, 75 k-points, 98 bands, k·p interpolation between the k-points): 43 s on 4 vCPUs (Intel Xeon).", "r²SCAN single point with independent-particle optics (11 atoms, 75 k-points, 1 k-point for the optics, 32 empty bands): 45 s on 4 vCPUs (Intel Xeon).", "Together these used 15 vCPU-minutes."]}}